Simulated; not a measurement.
{"formula": "Na3LiU2S6", "space_group": "C2/m", "property": "relaxed structure and formation energy", "method": {"name": "r²SCAN", "program": "dft", "known_error": "On compounds of Pa to Cm in our tests, with or without rVV10, it missed over 50 measured formation enthalpies by 0.07 to 0.08 eV per atom and 147 volumes by 2.2% on average. Its competing phases and elements may have used any of our builds. Put on one zero, their energies agreed within 0.13 meV per atom in nine of ten, but about one magnetic run in fifty ended in another state."}, "notes": ["A learned potential took the relaxation's first steps, and DFT finished it. No distortion of lower symmetry was looked for, except any that an order of spins or orbitals brings, so the crystal may be unstable against one.", "The values with spin–orbit coupling rest on a further run, with no atom moved and the spins started along c. All the others leave it out. With Pa to Cm we haven't tested the coupling's effect on the formation energy against measurement, and it can differ much between functionals and between programs.", "The hull is built from a list of measured and predicted phases of these elements, in the same method. Most of those were relaxed by a learned potential and then loosely by DFT, which in a few left the potential's cell as it was.", "In our tests the cohesive energies of Th to Cm missed by up to 1 eV per atom.", "A label such as Na1 counts that element's sites, in the structure's order.", "The formation energy is relative to bcc Na, bcc Li, α-U and orthorhombic S₈.", "Our list of phases has no other structure of this formula, so none was compared.", "A partly filled 5f shell has several states in r²SCAN, and a calculation can end in one that is up to 0.1 eV per atom above the lowest, with another gap and another ranking of the magnetic orders.", "The moments on uranium are the spins alone, without the orbital moment, which opposes the spin and is usually as large or larger. The real moments on uranium, and their order, may be quite different, or they may vanish.", "Uranium has no stable isotope, so this crystal is radioactive.", "Its two gaps alone don't show whether spin–orbit coupling has inverted the bands.", "r²SCAN can give a metal moments that are too large, or that the real one lacks, and can choose the wrong order."], "caution": "Some of these results are doubtful; see the notes after them.", "structure": {"cell": {"a": 6.898, "b": 11.937, "c": 6.955, "beta": 109.3}, "sites": [["Na", "2a", 0, 0, 0], ["Na", "4g", 0, 0.3387, 0], ["Li", "2d", 0, 0.5, 0.5], ["U", "4h", 0, 0.1672, 0.5], ["S", "4i", 0.2306, 0, 0.7276], ["S", "8j", 0.2488, 0.3272, 0.727]], "relaxed_in": "r²SCAN", "before_relaxation": {"source": "a calculated one, made by putting other elements into a structure from the Materials Project or the Crystallography Open Database and relaxing it with the learned potential PET-OMat", "space_group": "C2/m", "cell": {"a": 6.861, "b": 11.877, "c": 7.015, "beta": 108.98}, "sites": [["Na", "2a", 0, 0, 0], ["Na", "4g", 0, 0.3384, 0], ["Li", "2d", 0, 0.5, 0.5], ["U", "4h", 0, 0.167, 0.5], ["S", "4i", 0.2309, 0, 0.7248], ["S", "8j", 0.2469, 0.328, 0.7241]]}}, "values": {"formation_energy_eV_per_atom": -1.71, "energy_above_hull_meV_per_atom": 3, "cohesive_energy_eV_per_atom": 4.5, "band_gap_eV": 0.0, "states_at_fermi_level_per_eV_per_atom": 0.18, "unenhanced_sommerfeld_coefficient_mJ_per_K2_per_mol_of_atoms": 0.42, "density_g_per_cm3": 4.57, "volume_Å3_per_atom": 22.52, "magnetic_order": "ferromagnetic", "kind_of_order_is_decided_in_this_method": false, "net_moment_μB_per_formula_unit": 4.0, "formation_energy_with_spin_orbit_eV_per_atom": -1.715, "band_gap_with_spin_orbit_eV": 0.1, "dimensions_of_bonding": 3, "is_polar": false, "nearest_neighbours_Å": {"U–S": 2.7, "Li–S": 2.81, "Na–S": 2.85}, "neighbours": {"Na1": "6 S (2 at 2.85 and 4 at 2.95 Å) [NaS₆ octahedron, angles 85 to 95°]", "Na2": "6 S (2 at 2.89, 2 at 2.90 and 2 at 2.95 Å) [NaS₆ octahedron, angles 84 to 97°]", "Li": "6 S at 2.81 Å [LiS₆ octahedron, angles 86 to 94°]", "U": "6 S (4 at 2.70 and 2 at 2.71 Å) [US₆ octahedron, angles 85 to 93°]", "S1": "2 U at 2.71 Å, 1 Li at 2.81 Å and 3 Na (1 at 2.85 and 2 at 2.90 Å)", "S2": "2 U at 2.70 Å, 1 Li at 2.81 Å and 3 Na (1 at 2.89 and 2 at 2.95 Å)"}, "shortest_distances_of_other_pairs_Å": {"Na–Na": 3.85, "Li–U": 3.97, "Na–Li": 3.98, "U–U": 3.98}, "lowest_mixture_of_other_formulas": [{"formula": "Na2US3", "space_group": "C2/m", "share_of_atoms": 0.75, "formation_energy_eV_per_atom": -1.719, "structure_is_from": "the Materials Project"}, {"formula": "Li2US3", "space_group": "C2/m", "share_of_atoms": 0.25, "formation_energy_eV_per_atom": -1.695, "structure_is_from": "the Materials Project"}], "energy_above_that_mixture_meV_per_atom": 3}, "notes_on_the_results": {"notes": ["The states at the Fermi level are averaged over about 0.1 eV. Its bands overlap so little that this average may be what gives it most of them, so they and the Sommerfeld coefficient are only rough.", "Through its 6 S, each Na shares edges with 6 Na, 2 Li and 4 U, and corners with 2 Li and 4 U. Through its 6 S, Li shares edges with 6 Na and 6 U, and corners with 6 Na. Through its 6 S, U shares edges with 6 Na, 3 Li and 3 U, and corners with 6 Na.", "The magnetic order is undecided, since the lowest states are too close to rank with confidence.", "It has no gap, as the valence and conduction bands overlap, by at least 0.04 eV. r²SCAN puts the filled 5f levels of uranium too high and the empty ones too low, which can close a gap, and then makes its magnetic order unreliable.", "Its bands, in r²SCAN, touch or overlap only slightly, and that functional can close a real gap."]}, "run_times": {"relaxation_and_ground_state": ["The learned potential PET-OMat, first guess at the structure, which DFT may not use (12 atoms): 9 s on 4 vCPUs (AMD EPYC).", "r²SCAN single point, 2 runs (12 atoms): 8 s (5×5×5 k-mesh, light settings) and 21 s (32 k-points, spin-polarised) on 4 vCPUs (AMD EPYC).", "r²SCAN single point, 19 runs (spin-polarised, light settings): from 9 s (12 atoms, 5×5×5 k-mesh) to 57 s (48 atoms, 48 k-points) on 16 vCPUs, summing to 5.7 min.", "r²SCAN relaxation, 7 runs (spin-polarised): from 1.9 min (12 atoms, 7×7×7 k-mesh, 2 steps) to 15 min (48 atoms, 96 k-points, 2 steps) on 16 vCPUs (AMD EPYC), summing to 42 min.", "r²SCAN single point with band energies, 5 runs (12 atoms, 384 k-points, spin-polarised): from 24 s to 37 s (both of those: bands at 22 k-points) on 16 vCPUs (AMD EPYC), summing to 2.7 min.", "r²SCAN single point with density of states (12 atoms, 84 k-points, 672-point k-mesh for the density of states, spin-polarised): 33 s on 16 vCPUs (AMD EPYC).", "r²SCAN+SOC single point with density of states (12 atoms, 84 k-points, 672-point k-mesh for the density of states): 3.5 min on 16 vCPUs (AMD EPYC).", "r²SCAN+SOC single point with band energies, 2 runs (12 atoms, 84 k-points): 28 s (bands at 15 k-points) and 59 s (with a search for the band edges over many further k-points) on 16 vCPUs (AMD EPYC).", "Together these used 15 vCPU-hours."]}}